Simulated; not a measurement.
{"material": "amorphous Sb₁₄Ge₁₂Ga₈Te₆₆", "nominal_atomic_percent": {"Ga": 8.0, "Ge": 12.0, "Sb": 14.0, "Te": 66.0}, "how_its_cells_were_made": "A learned potential (a NEP) cooled 6 melts of about 100 atoms (starting temperature 1200 K) at 0.7 K/ps, under 0.3 GPa, and another, PET-MAD, annealed them. VASP, in r²SCAN+rVV10 without spin, then relaxed each glass's atoms and volume at 0 K. The melts were cooled under a load, which was chosen to bring six trial glasses near their measured densities. So fast a quench leaves more disorder than a real glass has, and the composition may really crystallise or unmix.", "cell": "Number 3 of 6. One cell's values scatter about the glass's.", "atoms_in_the_cell": {"Ga": 8, "Ge": 12, "Sb": 14, "Te": 66}, "structure": {"method": "A learned potential's quench, last relaxed in r²SCAN+rVV10 by our DFT code.", "cubic_cell_side_angstrom": 15.041, "positions_angstrom": {"Ga": [[1.4, 12.24, 0.54], [4.61, 13.56, 7.67], [0.41, 10.45, 3.42], [4.86, 8.45, 9.88], [3.35, 12.98, 3.8], [1.12, 7.22, 5.36], [15.02, 14.04, 5.24], [6.28, 8.41, 13.61]], "Ge": [[6.47, 12.69, 4.43], [0.29, 3.85, 12.72], [10.66, 14.05, 13.98], [3.75, 12.48, 11.27], [13.29, 2.46, 0.1], [6.24, 1.94, 8.5], [9.12, 5.43, 1.17], [11.53, 2.47, 1.92], [2.63, 9.08, 12.8], [4.77, 4.46, 10.57], [13.08, 1.1, 11.81], [13.37, 0.73, 7.73]], "Sb": [[12.75, 8.99, 10.63], [3.95, 4.31, 6.2], [2.89, 0.75, 13.44], [3.89, 4.62, 2.02], [10.95, 3.52, 8.78], [7.81, 11.57, 0.93], [11.75, 7.13, 7.09], [6.61, 2.48, 14.2], [12.31, 9.7, 0.51], [9.33, 14.75, 2.9], [10.51, 14.04, 9.69], [9.37, 6.62, 4.86], [9.18, 10.68, 12.15], [0.19, 3.05, 5.19]], "Te": [[12.29, 7.75, 2.67], [8.83, 12.89, 5.67], [11.54, 6.07, 0.45], [1.01, 6.01, 11.47], [9.37, 10.54, 4.3], [2.72, 8.86, 6.59], [13.78, 7.95, 13.78], [6.85, 14.48, 8.69], [8.78, 9.05, 14.44], [7.9, 8.84, 6.01], [0.3, 10.21, 13.22], [13.43, 13.94, 9.81], [6.07, 2.79, 1.9], [10.17, 1.03, 7.67], [1.15, 6.42, 2.87], [4.18, 3.56, 13.18], [4.79, 6.15, 4.17], [13.4, 14.99, 14.46], [4.93, 14.82, 11.82], [11.15, 10.1, 8.4], [12.63, 3.62, 12.84], [1.05, 1.66, 11.42], [3.74, 2.33, 8.93], [4.87, 7.3, 7.48], [13.98, 4.9, 3.39], [2.43, 14.35, 1.81], [2.33, 8.95, 10.24], [9.66, 3.84, 3.18], [12.15, 1.05, 4.04], [6.43, 7.05, 11.41], [8.28, 4.77, 13.84], [1.4, 13.14, 13.09], [1.07, 0.47, 7.16], [2.89, 6.72, 13.84], [10.2, 0.8, 11.76], [10.45, 12.45, 1.65], [13.98, 11.83, 1.68], [12.59, 13.14, 5.75], [0.62, 3.54, 0.28], [11.95, 4.34, 6.25], [1.14, 5.09, 6.97], [7.3, 3.42, 10.34], [11.77, 11.64, 12.56], [10.51, 7.5, 11.42], [6.69, 14.11, 2.07], [4.68, 10.64, 13.46], [14.04, 8.98, 5.12], [13.67, 6.72, 9.11], [7.85, 7.26, 2.48], [2.3, 13.41, 8.89], [13.64, 2.85, 9.41], [6.88, 2.74, 5.99], [5.07, 7.34, 0.64], [9.66, 1.24, 0.46], [7.95, 5.12, 6.99], [14.8, 0.33, 2.99], [1.52, 11.94, 5.31], [9.37, 7.73, 8.86], [5.39, 11.13, 7.2], [4.8, 14.67, 5.27], [4.72, 10.82, 3.18], [2.8, 2.62, 4.09], [2.35, 9.94, 1.67], [6.0, 10.9, 9.87], [7.81, 12.91, 13.48], [13.62, 11.66, 7.85]]}}, "density": {"method": "The volume that VASP's r²SCAN+rVV10 gave after the learned potential's quench.", "known_error": "It was about 4% under the measured density in 32 chalcogenide glasses and films.", "g_per_cm3": 5.64}, "thermal_conductivity": {"method": "Calculated by the harmonic theory of Allen and Feldman, in r²SCAN+rVV10 without spin, by our plane-wave PAW DFT code. That relaxed the cell's atoms again at its volume, to 0.003 eV/Å, and found its force constants by perturbation theory, at 420 eV and Γ. They were interpolated to 4×4×4 wavevectors, with the long-ranged forces of the Born charges. A mode's diffusivity sums its couplings to the others by the heat flux, and we gave that sum's delta function a Gaussian's standard deviation of 0.28 meV, which is four spacings of the lower half of the modes. The modes have Bose–Einstein statistics, and the structure is frozen at every temperature. Anharmonicity, the long free paths of sound waves, any electrons' heat and a film's interfaces are left out.", "known_error": "It usually reads low, and it failed its check on changes. For about 35 chalcogenide glasses and films at room temperature, it gave a median of about 0.75 of the measured value, and 0.6 to 1.15 for eight in ten. Most bulk selenides read about 0.7, as did Ge₂Sb₂Te₅, the best-measured film, while one laboratory's films and two Te-rich glasses mostly read high. It followed the changes among bulk Ge–Ga–Se glasses, but among like tellurides it did worse than assuming none. Other temperatures are unchecked, and many such glasses soften or crystallise below 600 K.", "at_300_k_w_per_m_k": 0.139, "along_x_y_and_z_at_300_k_w_per_m_k": [0.131, 0.145, 0.141], "by_temperature_w_per_m_k": {"100 K": 0.131, "150 K": 0.136, "200 K": 0.138, "250 K": 0.139, "300 K": 0.139, "400 K": 0.14, "500 K": 0.14, "600 K": 0.14}}, "dielectric_response": {"method": "Perturbation theory in r²SCAN+rVV10 by our DFT code, on one shifted k-point, with the ions' part from the harmonic modes at Γ. One soft mode can dominate that part in a cell.", "known_error": "These weren't checked against measurements, and defect levels in a quenched cell's gap can inflate them. In 99 chalcogenide cells the electronic constant was a median 6% above that of a method in VASP, and the static one 9%. In this cell, the program warned that the k-points may be too few for this response.", "electronic_dielectric_constant": 17.0, "static_dielectric_constant": 37.0, "mean_born_charges_e": {"Ga": 2.56, "Ge": 2.48, "Sb": 3.0, "Te": -1.4}}, "run_times": ["r²SCAN+rVV10 relaxation, perturbation theory with a field and Allen–Feldman sums in our DFT code (100 atoms): 4,345 s on 16 vCPUs (AMD EPYC)."]}